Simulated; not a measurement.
{"formula": "CsK2Hg2Br7", "space_group": "I4/mmm", "property": "orbital make-up of the electronic states", "method": {"name": "r²SCAN+rVV10, with Löwdin's projections of the states", "program": "our DFT code", "known_error": "In our tests on 61 crystals, our DFT code and VASP agreed within 0.05 eV on a centre and 1 point on a share nine times in ten, but another choice of orbitals often changes a share by 10 to 60% of itself, and typically moves a centre by 0.1 eV, or by 0.3 for an early metal's d and 0.7 for a metal's p."}, "notes": ["Our DFT code projects the states on free atoms' orbitals, made orthogonal by Löwdin's method, and our own script averages over energy, so counts and shares are approximate.", "A shell's centre is the mean energy of the middle 80% of its filled states, over all its element's atoms, and its marks are the means around their 10% and 90% points. Its count includes its share of the bonds, so a formally empty shell has one too.", "Energies are from the valence-band top, and states are counted down to −17 eV. A shell may have gaps between its marks, so its centre is a mean and needn't be a level. Weight in a distant band can pull a mark far out, and the centre too.", "The shares of the highest filled and the lowest empty state are means over any states that are degenerate with them. Those within 0.3 eV can differ, since a flatter band nearby can outweigh that state.", "The empty d shell of Cs isn't projected on, so the other atoms' shares take in part of that weight.", "These states are calculated without spin–orbit coupling, which would split Br 4p, Cs 5p and Hg 5d."], "caution": "Some of these results are doubtful; see the notes after them.", "structure": {"cell": {"a": 5.563, "c": 26.913}, "sites": [["Cs", "2a", 0, 0, 0], ["K", "4e", 0, 0, 0.176], ["Hg", "4e", 0, 0, 0.3952], ["Br", "2b", 0, 0, 0.5], ["Br", "4e", 0, 0, 0.2953], ["Br", "8g", 0, 0.5, 0.0999]], "relaxed_in": "r²SCAN+rVV10", "starting_structure": "a calculated one from the Alexandria database"}, "values": {"filled_shells": {"Cs 5p": {"electrons_per_atom": 6.0, "centre_eV": -7.15, "lower_mark_eV": -7.2, "upper_mark_eV": -7.1}, "K 3p": {"electrons_per_atom": 6.0, "centre_eV": -12.83, "lower_mark_eV": -12.9, "upper_mark_eV": -12.8}, "Hg 5d": {"electrons_per_atom": 10.0, "centre_eV": -6.04, "lower_mark_eV": -6.5, "upper_mark_eV": -4.8}, "Br 4p": {"electrons_per_atom": 5.6, "centre_eV": -1.64, "lower_mark_eV": -3.9, "upper_mark_eV": -0.8}}, "shares_within_0.3_eV_of_the_valence_band_top_percent": {"Br 4p": 85, "Hg 5d": 14, "the rest": 1}, "shares_within_0.3_eV_of_the_conduction_band_bottom_percent": {"Br 4p": 36, "Hg 5d": 1, "the rest": 63}, "shares_of_the_highest_filled_state_percent": {"Br 4p": 84, "Hg 5d": 16}, "shares_of_the_lowest_empty_state_percent": {"Br 4p": 34, "Hg 5d": 1, "the rest": 65}}, "ground_state": {"method": "r²SCAN+rVV10", "program": "our DFT code", "energy_above_hull_meV_per_atom": 43, "magnetic_order": "none"}, "notes_on_the_results": {"notes": ["The highest energy at which Cs 5p holds most of the states is −7.07 eV, and the next band begins 0.35 eV above that. The highest energy at which K 3p holds most of the states is −12.72 eV, and the next band begins 5.45 eV above that.", "The rest of the states lies in shells that aren't named, such as most elements' outer s, or in no orbital, as between the atoms. At the conduction-band bottom it is so large that the named shells are a poor description. Most metals' empty p shells aren't projected on, so their neighbours' counts and shares take in part of that weight.", "The remaining notes are on the crystal's structure and ground state.", "The crystal's relaxation began in space group C2/m with 12 atoms in the primitive cell, and ended within 0.03 Å of the higher symmetry of space group I4/mmm.", "In r²SCAN+rVV10, a gap as narrow as this crystal's is often half the real one, or less."]}, "run_times": {"this_property": ["Our DFT code, r²SCAN+rVV10 single point with density of states (12 atoms, 108 k-points, 500-point k-mesh for the density of states): 57 s on 16 vCPUs (Intel Xeon)."]}}